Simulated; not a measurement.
{"title": "BH₃(g) → BH₂* + H*, at two neighbouring top atoms (bare Si and bare Si) on otherwise H-covered 4H-SiC(0001)", "sort": "dissociative adsorption", "process": "epitaxy on 4H-SiC from the vapour, or its doping, pretreatment or contamination", "equation": "BH₃(g) → BH₂* + H*", "surface": "H-covered 4H-SiC(0001): the face that ends in Si. Each dangling bond bears H, except at the reacting site. The site is two neighbouring top atoms (Si and Si), which are bare. What it costs to uncover a site isn't counted. In the equation, * marks a group on the surface.", "molecules": ["borane"], "series": [{"series": "dissociative adsorption, as the reaction changes (crystal: 4H-SiC; face: (0001); cover of the other sites: H; at two neighbouring top atoms (bare Si and bare Si))", "what_changes": "the reaction", "here": "BH₃(g) → BH₂* + H*"}, {"series": "dissociative adsorption, as the face changes (reaction: BH₃(g) → BH₂* + H*; crystal: 4H-SiC; cover of the other sites: H)", "what_changes": "the face", "here": "(0001), at two neighbouring top atoms (bare Si and bare Si)"}], "method": {"slab": "The slab has 8 atomic layers, and was built at the bulk's r²SCAN+rVV10 lattice constants. Its lowest two layers are held, as is the underside's ending of H. The top's reconstruction and cover were chosen, and weren't tested against others. For this record DFT relaxed all but the 36 held atoms of the slab's 118 (Si₄₈C₄₈H₂₂), in a periodic cell of 10.65 by 10.65 Å at 120° (0.98 nm²) that is 25 Å high.", "dft": "Plane-wave PAW DFT in our DFT code, with a cutoff of 510 eV (around which the plane waves fade out), a 2×2 mesh of k-points shifted from Γ by 0.5 and 0.5 of a step, Gaussian smearing of 0.02 eV and a dipole correction. Each gas is one molecule in a box, at the same cutoff. Structures were converged on r²SCAN+rVV10's own forces, to 0.03 eV/Å unless a doubt says otherwise, by our optimiser, in which a learned potential only chooses the next point. Each energy is then a single point with a search for lower electronic states, magnetic ones included. The values in HSE06-D3(BJ), rev-vdW-DF2, RPBE and ωB97M-V are such single points on r²SCAN+rVV10's structures, and not those methods' own minima or saddles. RPBE has no dispersion term, so can put a state that dispersion binds, as it does a large adsorbed molecule, far too high.", "search": "Paths were searched with the potential PET-MAD (PET-MAD-S 1.6, learned from r²SCAN without spin), with D3(BJ) added. From 2 choices of reacting atoms it relaxed 96 poses with the bonds half made, tried to climb from 2 of them to saddles, and drove the bonds from 10 other starts, and found 12 paths, repeats included. 2 of the lowest paths were then tried in DFT. The record gives one that runs downhill from the gas if there is one, and otherwise the lowest, preferring those without side reactions. A lower path, or another reaction altogether, may exist. Any barrier between the gas and the path's start wasn't searched for in DFT.", "zero_point_terms": "They are harmonic, from the vibrations of 16 atoms at and around the reacting bonds, with all the others held. Each is for r²SCAN+rVV10's own states, and needn't suit a method whose value is between others.", "warnings": "The optimiser's points go through the program's interface for dynamics, which can warn of a trajectory's energy whenever the search jumps to an unrelated structure. A real change of electronic state at a given structure shows against its single point, and is then listed as a doubt."}, "known_errors": ["This sort of step missed our check against measurements. Against 3 measured activation energies of hydrides' and HCl's sticking on Si(001) and Ge(001), with zero-point terms added and the lowest of our mechanisms for each, r²SCAN+rVV10 was off by 0.33 eV on average (98% of their mean size), and too low in each. On the same structures the error was 0.26 eV (77%) in HSE06-D3(BJ), 0.21 eV (62%) in rev-vdW-DF2, 0.19 eV (57%) in RPBE. An apparent activation energy of sticking is only a rough measure of the saddle's energy from the gas.", "In 94 random steps of this kind, a second search with two to four times the tries found a path more than 0.1 eV lower, or one with no barrier, in 6, where barriers averaged 1.0 eV. Six slower ones hadn't ended, and neither search can find a mechanism that wasn't among its routes.", "On our structures, mostly of non-metals, VASP's single points repeated 133 of r²SCAN+rVV10's barriers to 0.008 eV on average (1% of their mean size), and 159 reaction energies to 0.012 eV (1%). A finer k-mesh moved such values by under 0.01 eV on average (under 1%), and by 0.17 eV at most.", "Energies are electronic ones, extrapolated to no smearing, with no zero-point, thermal or entropy terms and no spin–orbit coupling. They hold for this slab and coverage, and the slab's size wasn't varied for this case."], "doubts": ["Some of these results are doubtful; see the notes after them."], "reacting_bonds": {"site_and_mechanism": "BH₂ goes to a surface Si atom and H to the other", "bonds_to_form": ["B119–Si5", "H120–Si1"], "bonds_to_break": ["B119–H120"]}, "outcome": "No barrier was found along this path. DFT followed it downhill to the reacted state. It starts 0.17 eV below the reactants apart, with the gas's nearest atom 3.1 Å from one of the surface's.", "values": [{"quantity": "barrier from the path's start to its end", "definition": "No saddle was found, in r²SCAN+rVV10. The other methods didn't test that.", "eV": {"r²SCAN+rVV10": 0.0}}, {"quantity": "reaction energy", "definition": "The energy of the path's end less that of the reactants apart. It's negative where the step releases energy. The product is the minimum in which this path ends, and may not be the lowest.", "eV": {"r²SCAN+rVV10": -2.87, "HSE06-D3(BJ)": -3.09, "rev-vdW-DF2": -2.88, "RPBE": -2.36, "ωB97M-V": -3.29}, "agreement": "The slab's 4 methods with dispersion agree on the sign, and span 0.42 eV, or 15% of r²SCAN+rVV10's value. RPBE, without dispersion, has the same sign as r²SCAN+rVV10.", "zero_point_term_to_add_eV": {"r²SCAN+rVV10": 0.09}}], "states": {"about": "All of these are r²SCAN+rVV10's, unless a key names another method. An atom's number is its place in the cell, and a bonded neighbour is any atom within about 1.3 times the sum of the covalent radii, which at a saddle can be a mere contact. Energies count from the surface before the step, with any arriving gas far away. Stiff vibrations are the harmonic ones above 1300 cm⁻¹, of the atoms around the reacting bonds alone. Atoms' moments are Hirshfeld's. A slab's gap and edges are those of the whole thin slab at its k-points, surface states and underside included, so they aren't the material's own. Those points omit Γ, so they can overstate even the slab's gap, and serve only to compare states. Where a molecule has no bound empty level, its LUMO is a state of its box. The dipole is the whole cell's, and is positive where its positive end is on top.", "in_order": [{"state": "the surface before the step", "is": "a minimum", "bonded_neighbours_Å": {"Si1": "C23 1.88, C15 1.88, C13 1.88", "Si5": "C19 1.88, C15 1.88, C18 1.88"}, "bader_charges_e": {"Si1": 2.16, "Si5": 2.16}, "moments_muB": {"cell": -2.0, "Si1": -0.61, "Si5": -0.61, "C15": -0.11}, "gap_eV": {"r²SCAN+rVV10": 1.67, "HSE06-D3(BJ)": 2.09}, "band_edges_from_the_vacuum_eV": {"r²SCAN+rVV10": {"highest_filled": -5.28, "lowest_empty": -3.61}, "HSE06-D3(BJ)": {"highest_filled": -5.52, "lowest_empty": -3.43}}, "dipole_e_Å": -1.01}, {"state": "the arriving gas", "is": "a molecule of BH₃", "lengths_Å": {"B119–H120": 1.19}, "stiff_vibrations_per_cm": [2560, 2691, 2692], "bonded_neighbours_Å": {"B119": "H121 1.19, H122 1.19, H120 1.19", "H120": "B119 1.19"}, "bader_charges_e": {"B119": 1.93, "H120": -0.64}, "homo_lumo_gap_eV": {"r²SCAN+rVV10": 6.27, "HSE06-D3(BJ)": 7.17}}, {"state": "the path's start", "is": "no minimum, but the point from which DFT's free relaxation began, as the potential's search placed it", "energy_eV": -0.17, "lengths_Å": {"B119–Si5": 4.02, "H120–Si1": 3.41, "B119–H120": 1.19}}, {"state": "the path's end", "is": "a minimum", "energy_eV": -2.87, "lengths_Å": {"B119–Si5": 2.03, "H120–Si1": 1.5, "B119–H120": 3.09}, "stiff_vibrations_per_cm": [2132, 2592, 2672], "bonded_neighbours_Å": {"Si1": "H120 1.50, C15 1.88, C13 1.88, C23 1.88", "Si5": "C18 1.89, C15 1.90, C19 1.90, B119 2.03", "B119": "H122 1.19, H121 1.19, Si5 2.03", "H120": "Si1 1.50"}, "bader_charges_e": {"Si1": 2.86, "Si5": 2.72, "B119": 0.68, "H120": -0.69, "sum over the atoms from the gas": -1.27}, "gap_eV": {"r²SCAN+rVV10": 2.45, "HSE06-D3(BJ)": 3.17}, "dipole_e_Å": -0.97}]}, "structures": {"about": "Positions in Å of the reacting groups and the atoms that hold them, with the vacuum along +z. The slab is periodic in its plane, so two bonded atoms may be printed a cell apart. The minima and saddles are r²SCAN+rVV10's.", "the path's start": "Si1 1.78 -0.01 15.22; Si5 1.78 3.07 15.23; C13 3.56 0.00 14.63; C15 0.88 1.53 14.63; C18 3.56 3.07 14.63; C19 0.88 4.61 14.63; C23 0.88 -1.55 14.63; B119 1.82 1.76 19.03; H120 1.83 0.66 18.57; H121 2.85 2.31 19.30; H122 0.78 2.30 19.25", "the path's end": "Si1 1.77 0.00 15.24; Si5 1.78 3.07 15.29; C13 3.55 0.00 14.62; C15 0.88 1.54 14.63; C18 3.55 3.08 14.62; C19 0.89 4.61 14.63; C23 0.89 -1.54 14.63; B119 1.76 3.06 17.32; H120 1.78 0.03 16.74; H121 2.77 3.08 17.96; H122 0.73 3.02 17.92"}, "notes_on_the_results": {"doubts": ["The total spin changes between the path's start and the path's end. The crossing between the spin states wasn't calculated, and may lie higher or slow the step.", "The program warned of the electronic state or energy of the surface before the step (changed order)."]}, "run_times": ["relaxations with the learned potential PET-MAD and D3(BJ) (118 atoms): 30 s on 8 vCPUs (Intel Xeon).", "r²SCAN+rVV10 relaxation in our DFT code, with the learned potential PET-MAD choosing the steps, 6 runs (118 to 122 atoms): 130 to 211 s each on 16 vCPUs (AMD EPYC).", "r²SCAN+rVV10 single point in our DFT code, with a search for lower electronic states, 8 runs (118 to 122 atoms): 111 to 338 s each on 16 vCPUs (AMD EPYC, Intel Xeon).", "search for the step's paths with the learned potential PET-MAD and D3(BJ) (122 atoms): 977 s on 16 vCPUs (AMD EPYC).", "r²SCAN+rVV10 relaxation of a molecule in our DFT code, with the learned potential PET-MAD choosing the steps (4 atoms): 18 s on 8 vCPUs (AMD EPYC).", "r²SCAN+rVV10 single point of a molecule in our DFT code, with a search for lower electronic states (4 atoms): 20 s on 8 vCPUs (AMD EPYC).", "r²SCAN+rVV10 search for saddles and their ends in our DFT code, with the learned potential PET-MAD choosing the steps (122 atoms): 1,099 s on 16 vCPUs (AMD EPYC).", "rev-vdW-DF2 single point of a molecule in our DFT code, with a search for lower electronic states (4 atoms): 9 s on 8 vCPUs (AMD EPYC).", "RPBE single point of a molecule in our DFT code, with a search for lower electronic states (4 atoms): 6 s on 8 vCPUs (AMD EPYC).", "HSE06-D3(BJ) single point of a molecule in our DFT code, with a search for lower electronic states (4 atoms): 12 s on 8 vCPUs (AMD EPYC).", "ωB97M-V single point of a molecule in our DFT code, with a search for lower electronic states (4 atoms): 25 s on 8 vCPUs (AMD EPYC).", "rev-vdW-DF2 single point in our DFT code, with a search for lower electronic states, 2 runs (118 to 122 atoms): 37 to 92 s each on 16 vCPUs (AMD EPYC).", "RPBE single point in our DFT code, with a search for lower electronic states, 2 runs (118 to 122 atoms): 45 to 91 s each on 16 vCPUs (AMD EPYC, Intel Xeon).", "HSE06-D3(BJ) single point in our DFT code, with a search for lower electronic states (118 atoms): 13 s on one H200.", "ωB97M-V single point in our DFT code, with a search for lower electronic states (118 atoms): 35 s on one H200.", "HSE06-D3(BJ) single point in our DFT code, with a search for lower electronic states (122 atoms): 234 s on 16 vCPUs (AMD EPYC).", "ωB97M-V single point in our DFT code, with a search for lower electronic states (122 atoms): 1,027 s on 16 vCPUs (AMD EPYC).", "r²SCAN+rVV10 force constants by finite differences in our DFT code, 2 runs (118 to 122 atoms): 803 to 5,460 s each on 16 vCPUs (AMD EPYC, Intel Xeon).", "r²SCAN+rVV10 force constants by finite differences in our DFT code (4 atoms): 39 s on 8 vCPUs (AMD EPYC)."]}